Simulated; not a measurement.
{"formula": "CeCu6O8I", "space_group": "Fm-3m", "property": "relaxed structure and formation energy", "method": {"name": "r²SCAN", "program": "dft", "known_error": "On oxides and halides in our tests, it missed measured formation enthalpies by 0.07 eV per atom and volumes by 1% on average. Its competing phases and elements may have used any of our builds. Put on one zero, their energies agreed within 0.13 meV per atom in nine of ten, but about one magnetic run in fifty ended in another state."}, "notes": ["A learned potential took the relaxation's first steps, and DFT finished it. No distortion of lower symmetry was looked for, except any that an order of spins or orbitals brings, so the crystal may be unstable against one.", "The values with spin–orbit coupling rest on a further run, with no atom moved and the spins started along c. All the others leave it out.", "The hull is built from a list of measured and predicted phases of these elements, in the same method. Most of those were relaxed by a learned potential and then loosely by DFT, which in a few left the potential's cell as it was.", "In our tests the cohesive energies of 22 transition metals missed by 0.4 eV per atom on average, and a compound carries its elements' errors in proportion.", "The formation energy is relative to fcc Ce, fcc Cu, O₂ molecules and solid I₂.", "Our list of phases has no other structure of this formula, so none was compared.", "r²SCAN leaves the 4f electron of trivalent Ce at the Fermi level, which can make an insulator a metal. A partly filled 4f shell has several states in r²SCAN, and a calculation can end in one that is up to 0.1 eV per atom above the lowest. r²SCAN binds monovalent Cu in oxides too weakly against divalent Cu and the metal, by about 0.1 eV for each Cu atom in our test against measurement. So it makes Cu₂O unstable against CuO and Cu, though the real one is stable.", "Without a U, r²SCAN can turn an insulating oxide or halide with moments into a metal.", "r²SCAN can give a metal moments that are too large, or that the real one lacks, and can choose the wrong order."], "caution": "Some of these results are doubtful; see the notes after them.", "values": {"formation_energy_eV_per_atom": -1.271, "energy_above_hull_meV_per_atom": 5, "cohesive_energy_eV_per_atom": 4.48, "band_gap_eV": 0.0, "states_at_fermi_level_per_eV_per_atom": 0.1, "unenhanced_sommerfeld_coefficient_mJ_per_K2_per_mol_of_atoms": 0.23, "density_g_per_cm3": 6.36, "volume_Å3_per_atom": 12.66, "magnetic_order": "ferrimagnetic", "kind_of_order_is_decided_in_this_method": true, "net_moment_μB_per_formula_unit": 1.0, "formation_energy_with_spin_orbit_eV_per_atom": -1.271, "band_gap_with_spin_orbit_eV": 0.0, "states_at_fermi_level_with_spin_orbit_per_eV_per_atom": 0.1, "dimensions_of_bonding": 3, "is_polar": false, "nearest_neighbours_Å": {"Cu–O": 1.94, "Ce–O": 2.33, "Cu–I": 3.3}, "neighbours": {"Ce": "8 O at 2.33 Å [CeO₈ cube]", "Cu": "4 O at 1.94 Å, 2 Ce at 3.30 Å, 8 Cu at 3.30 Å and 2 I at 3.30 Å [CuO₄I₂ octahedron, uneven bonds]", "O": "3 Cu at 1.94 Å and 1 Ce at 2.33 Å", "I": "12 Cu at 3.30 Å"}, "lowest_mixture_of_other_formulas": [{"formula": "CuO", "space_group": "C2/c", "share_of_atoms": 0.75, "formation_energy_eV_per_atom": -0.771, "structure_is_from": "the Materials Project"}, {"formula": "CeO2", "space_group": "Fm-3m", "share_of_atoms": 0.188, "formation_energy_eV_per_atom": -3.718, "structure_is_from": "the Materials Project"}, {"formula": "I2", "share_of_atoms": 0.062}], "energy_above_that_mixture_meV_per_atom": 5}, "structure": {"cell": {"a": 9.322}, "sites": [["Ce", "4a", 0, 0, 0], ["Cu", "24d", 0, 0.25, 0.25], ["O", "32f", 0.1446, 0.1446, 0.1446], ["I", "4b", 0.5, 0.5, 0.5]], "relaxed_in": "r²SCAN", "before_relaxation": {"source": "a guess, made by putting other elements into another crystal's structure, and relaxing or resizing it with learned potentials", "space_group": "Fm-3m", "cell": {"a": 9.328}, "sites": [["Ce", "4a", 0, 0, 0], ["Cu", "24d", 0, 0.25, 0.25], ["O", "32f", 0.1443, 0.1443, 0.1443], ["I", "4b", 0.5, 0.5, 0.5]]}}, "notes_on_the_results": {"notes": ["The states at the Fermi level are averaged over about 0.1 eV. Its bands overlap so little that this average may be what gives it most of them, so they and the Sommerfeld coefficient are only rough.", "Through its 8 O, Ce shares edges with 12 Cu. Through its 4 O and 2 I, Cu shares edges with 2 Ce and 8 Cu, and corners with 14 Cu (Cu–I–Cu 90 to 180°).", "The relaxed crystal is itself among the listed phases, one built by analogy with a form of YCu₆ClO₈.", "In its magnetic order, a distortion shifts atoms by up to 0.01 Å, which is averaged out in the structure that is given.", "It has no gap, as the valence and conduction bands overlap, by at least 0.13 eV.", "With spin–orbit coupling it has no gap, as the valence and conduction bands, of both spins together, overlap by at least 0.12 eV. Without it there is none, as they overlap by at least 0.13 eV. The two overlaps come from different k-points, so a change in them needn't all be the coupling's."]}, "run_times": {"relaxation_and_ground_state": ["The learned potential PET-MAD, first guess at the structure, which DFT may not use (16 atoms): 14 s on 4 vCPUs (AMD EPYC).", "r²SCAN single point, 8 runs (16 atoms): from 11 s (5×5×5 k-mesh, light settings) to 36 s (5×5×5 k-mesh, spin-polarised, light settings) on 4 vCPUs (Intel Xeon), summing to 3.0 min.", "r²SCAN single point, 6 runs (spin-polarised, light settings): from 9 s (16 atoms, 5×5×5 k-mesh) to 35 s (32 atoms, 64 k-points) on 16 vCPUs, summing to 2.0 min.", "r²SCAN relaxation, 8 runs (spin-polarised): from 14 s (16 atoms, 432 k-points, 2 steps) to 1.9 min (32 atoms, 96 k-points, 7 steps) on 16 vCPUs (Intel Xeon), summing to 5.8 min.", "r²SCAN single point with band energies, 5 runs (16 atoms, 432 k-points, spin-polarised): from 17 s (bands at 16 k-points) to 85 s (bands at 339 k-points) on 16 vCPUs (Intel Xeon), summing to 3.1 min.", "r²SCAN single point with density of states (16 atoms, 5×5×5 k-mesh, 10×10×10 k-mesh for the density of states, spin-polarised): 39 s on 16 vCPUs (Intel Xeon).", "r²SCAN+SOC single point with density of states (16 atoms, 5×5×5 k-mesh, 10×10×10 k-mesh for the density of states): 4.7 min on 16 vCPUs (Intel Xeon).", "r²SCAN+SOC single point with band energies (16 atoms, 5×5×5 k-mesh, bands at 17 k-points): 43 s on 16 vCPUs (Intel Xeon).", "Together these used 4.7 vCPU-hours."]}}